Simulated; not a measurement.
{"formula": "VMoSe4", "space_group": "P-6m2", "property": "refractive index and optical absorption", "method": {"name": "r²SCAN+rVV10 by independent particles, moved to HSE06's gap, without excitons, local fields, phonons or spin–orbit coupling", "program": "dft", "known_error": "We have no test on magnets, and in our tests on 54 other crystals with direct gaps over 1.2 eV, it missed the refractive index measured below the gap by 3% on average."}, "notes": ["In a magnet one shift for all transitions is crude, and those within an ion's own shell, which colour many such crystals, are missing. Local fields would lower the index and the absorption most for light polarised perpendicular to its layers. In our tests on four layered semiconductors, that index less the one within the layers was 0.2 to 0.6 too high, so a large birefringence may be half the real one, and a small one many times too small or of the wrong sign.", "HSE06 can open a false gap in a magnetic chalcogenide, pnictide or intermetallic compound of V, Cr, Fe, Co or Ni that is really a metal, or make a real gap far too wide: in one of our tests three times the measured one.", "The onsets share the error of HSE06's gap. In our tests on 44 magnetic insulators of 3d metals, HSE06 missed the measured gap, mostly an edge of absorption, by 0.7 eV on average, and was usually too wide.", "The remaining notes are on the crystal's structure and ground state.", "r²SCAN+rVV10 can choose the wrong magnetic order, or give one to a crystal that really has none."], "caution": "Some of these results are doubtful; see the notes after them.", "structure": {"cell": {"a": 3.318, "c": 12.968}, "sites": [["V", "1a", 0, 0, 0], ["Mo", "1d", "1/3", "2/3", 0.5], ["Se", "2g", 0, 0, 0.3725], ["Se", "2h", "1/3", "2/3", 0.1223]], "relaxed_in": "r²SCAN+rVV10", "starting_structure": "a calculated one from the Open Quantum Materials Database"}, "values": {"refractive_index_at_long_wavelengths": 3.84, "electronic_permittivity": 14.7, "refractive_index_at_589_nm": 4.02, "refractive_index_at_589_nm_by_polarisation": {"across c": 4.27, "along c": 3.47}, "birefringence_at_long_wavelengths": 0.852, "birefringence_at_589_nm": 0.802, "abbe_number": null, "onset_of_direct_absorption_at_1_per_μm_eV": 0.79, "onset_above_band_gap_eV": 0.49, "onset_of_direct_absorption_at_10_per_μm_eV": 1.46, "direct_absorption_at_589_nm_per_μm": 26, "efficiency_of_an_ideal_solar_cell_0.5_μm_thick_by_direct_absorption_percent": 3.9}, "ground_state": {"method": "r²SCAN+rVV10", "program": "dft", "energy_above_hull_meV_per_atom": 3, "magnetic_order": "ferromagnetic", "kind_of_order_is_decided_in_this_method": false}, "notes_on_the_results": {"notes": ["Every transition is moved up by 0.11 eV, which makes the least direct gap 0.53 eV, as in HSE06. The band gap in HSE06 is 0.30 eV, and without phonons nothing is absorbed between the two.", "The transition across r²SCAN+rVV10's least direct gap, at K, is weak: its Kane energy 2|p|²/m is 0.03 eV, as a mean over polarisations (0.04 across c and 0.00 along c). The first transition at that point whose mean Kane energy is 1 eV or more lies 1.11 eV higher.", "Some polarisation reaches 1 per μm at 0.78 eV, and at 1.15 eV all of them do, a spread of 0.36 eV. By axis, it is first reached at 0.78 eV across c and 1.15 eV along c.", "Up to 8 eV, the mean ε₂, smoothed by 0.1 eV, has peaks of 15 at 3.1 eV, 15 at 3.7 eV and 15 at 4.7 eV.", "Light of 589 nm lies above the direct gap, so the index there is the real part of a complex one, which we haven't tested and which can change fast with the wavelength. The mean index rises by 0.2612 from 656 to 486 nm, for an Abbe number of 11.6, which doesn't count, since the crystal absorbs at or near those wavelengths.", "Sunlight (AM1.5G) offers 69.0 mA/cm² above the band gap of 0.30 eV, of which a film 500 nm thick on a mirror, with no reflection at its front, absorbs 55.6 by direct transitions. With only the radiative loss of a perfect absorber with that gap, a film's efficiency would be 3.9%.", "The remaining notes are on the crystal's structure and ground state.", "The magnetic order is undecided, since the lowest states are too close to rank with confidence.", "Calculated moments can open a gap as narrow as this crystal's in one that is really a metal, as r²SCAN's do in TaSe₂, though a real gap may also be wider."]}, "run_times": {"this_property": ["HSE06 single point with band energies, 3 runs (6 atoms, 98 k-points, spin-polarised): from 33 s to 55 s (both of those: bands at 4 k-points) on 16 vCPUs (AMD EPYC), summing to 2.3 min.", "PBEsol+U single point (6 atoms, 50 k-points, spin-polarised): 39 s on 4 vCPUs (AMD EPYC).", "PBEsol+U search for the lowest filling of the orbitals (6 atoms, 50 k-points, spin-polarised, light settings): 4.6 min on 4 vCPUs (AMD EPYC).", "PBEsol+U single point (6 atoms, 50 k-points, spin-polarised): 12 s on 4 vCPUs (AMD EPYC).", "r²SCAN+rVV10 single point with independent-particle optics (6 atoms, 484 k-points, 81 bands, k·p interpolation between the k-points, spin-polarised): 81 s on 4 vCPUs (AMD EPYC).", "r²SCAN+rVV10 single point with independent-particle optics (6 atoms, 484 k-points, 1 k-point for the optics, 19 empty bands, spin-polarised): 76 s on 4 vCPUs (AMD EPYC).", "Together these used 69 vCPU-minutes."]}}